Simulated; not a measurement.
{"title": "A matched pair for the selective deposition of Al₂O₃: AlMe₃, with SiMe₂(NMe₂)₂ as the inhibitor, on W(110) and on SiO₂", "precursor": "AlMe₃ [trimethylaluminium]", "inhibitor": "SiMe₂(NMe₂)₂ [bis(dimethylamino)dimethylsilane]", "co-reactant": "H₂O [water]", "series": ["Selective deposition: each precursor, after SiMe₂(NMe₂)₂ [bis(dimethylamino)dimethylsilane], on two surfaces. The first is bare W(110), and the second is amorphous SiO₂ with 4.1 OH per nm²", "Selective deposition: AlMe₃ [trimethylaluminium], after each inhibitor, on two surfaces. The first is bare W(110), and the second is amorphous SiO₂ with 4.1 OH per nm²"], "method": "Plane-wave PAW DFT, on periodic slabs. Learned potentials quenched any glass and proposed the poses and paths, and r²SCAN+rVV10 refined the lowest, so it gives the structures, bond lengths and charges. The other functionals' energies are single points on those structures, with hybrids only where the slab has a gap. A lower pose or path may exist, and only a few sorts of first reaction were searched. On a layer those were up to three sorts at what is left of the surface, and one attack on the inhibitor.", "known_errors": "Such calculations failed our test of whether they predict a measured selectivity. A kinetic rule, which we fixed beforehand, turned their energies into a call of growth on one surface, on the other, or with no selectivity. It was right for 22 of 50 published cases (44%), where always saying “no selectivity” is right for 25. Of the 25 selective cases it got 6 and had 3 backwards, and it called 9 of the other 25 selective. Where all the functionals agreed it was right for 19 of 38. On 24 further cases it got 11, as does that same guess. This tests the slabs, the energies and that rule together, and says nothing of any one energy's accuracy. The simpler comparisons of rates that are given here weren't tested themselves, and neither they nor the methods' agreement should be read as a forecast of whether or where a film grows. Each surface is one small, ideal patch, which is taken to stay as it is. A rate is that of the most reactive site that was found, however scarce, so a face with few such sites can seem as reactive as one with many. Steps, grain boundaries, dirt, later reactions, the precursor's decomposition in the gas and the growth of nuclei are left out, so a ratio of first steps' rates isn't a film's selectivity. This method's transition states missed our check against measurements: r²SCAN+rVV10 put 18 of 19, mostly of small molecules on silicon and metals, lower against the gas than experiments do, and was off by 0.38 eV on average (76% of their mean size, or 3.7 decades in a rate at 250 °C), and rev-vdW-DF2 by 0.30 eV (59%). A second check judged r²SCAN+rVV10's mean errors by pass marks that we fixed beforehand. Its measurements are mostly of small molecules, and its desorptions mostly of weakly bound ones, near 200 K. The 55 free-energy barriers to desorption from metals were 22% off, mostly too high, which passes, but is no better than guessing one value for all (rev-vdW-DF2 was 30% off, mostly too low, and misses). Without Au and Ag r²SCAN+rVV10's error is 32%, which would miss. The 31 on bare oxides and graphite were 18% off, which passes (rev-vdW-DF2 was 29% off, and misses). The 20 prefactors of desorption were 1.5 decades off, mostly too high, which only just passes, but is no better than guessing one value for all. The 16 free-energy barriers to a first reaction on metals were 26% off, mostly too low, which misses (rev-vdW-DF2 was 26% off, mostly too low, and misses). The 14 free-energy barriers to a layer's decomposition on metals were 51% off, mostly too high, which misses, and is no better than guessing one value for all (rev-vdW-DF2 was 50% off, and misses). The worst was four times too high, in a perfect layer that left its fragments no free site, and 3 more layers gave no value. The 10 chances that a precursor reacts at a collision were 4.2 decades off, too high in 8, which misses, and is no better than guessing one value for all (rev-vdW-DF2 was 4.0 decades off, too high in 8, and misses). About half of those references are our estimates from the dose that saturates a face, whereas the calculation is for its best site. The 12 chances that H₂ or CH₄ reacts at a collision with a metal were 1.6 decades off, too high in 12, which passes (rev-vdW-DF2 was 1.0 decades off, too high in 10, and passes). The 43 full layers' densities were 27% off, which misses. On metals the outcome was right for 42 of 43 molecules that react on heating, and 18 of 27 that leave whole, which misses. Another 5 of its slowest cases hadn't ended. No rate was checked for a precursor of Mo, Ru or Hf, on a native oxide, or for any precursor on a layer. The SiO₂ slab isn't in its lowest form. The values here count from the slab as it was prepared, unless they say otherwise.", "definitions": "Energies are electronic ones, in eV, with no zero-point term. A binding energy, a top and a reaction energy count from the surface and the molecule apart, and are negative where they lie lower. A reaction's top is its highest saddle, or what stands in for one, and its products may lie higher still. Its barrier is that top above the whole molecule's bound state, as it's given. No barrier was searched between that state and the gas or a path's start, so the desorption barrier is taken as the binding's size. A reaction's values are those of the site where its path was followed, and its product may lie lower at another. A table of the fastest reaction's rates takes each method's own fastest at each temperature. But on a layer each reaction's way in from the gas was followed too, and gives the top where it's the harder step. A layer's loss counts from the intact layer, with any co-reactant apart. It's that of one of the better-held molecules, so a weaker one may go sooner, and the last ones later. A method that has no value for it is given r²SCAN+rVV10's in the fates. Those and the uptakes are a freshly dosed layer's, before any co-reactant. A star marks what is bound to the surface, and ·H a molecule or ligand that has taken up a hydrogen.", "rates": {"about": "Rates are by transition-state theory, from each named method's energies on r²SCAN+rVV10's structures, with a value for each temperature. The spread is the range of the methods' logarithms. rev-vdW-DF2 and optB88-vdW are close kin, so their agreement shows little. Gases are ideal, with their translation, rigid rotation, symmetry number and spin. Calculated vibrations are r²SCAN+rVV10's harmonic ones, of the whole molecule and of the surface's light atoms that it engages. A small imaginary one counts as real, and any under 50 cm⁻¹ is raised to that. Estimated vibrations come from a rule of ours, which turns a gas's rigid motions into soft vibrations and is fitted to calculated ones, so their prefactors are only typical ones. On 919 calculated states, most of them outside that fit, it misses the free energy's thermal part by 12% on average (about 13-fold in a rate at 280 °C), and by far more with bulky ligands, so it's shifted to match a like calculated state where there is one. For a bulky precursor that is bonded or reacting on an insulator's layer, that shift instead comes from fits of ours to how tightly its structure is held, made on about 4,000 calculated states. With each face left out in turn, they miss those states' thermal part by 5% on average (about threefold in a rate at 250 °C). They're less sure in the most crowded states, and at a top that is no saddle. On a conductor's layer the same fits are used, and are less sure, since they were made on insulators. They're corrected there by half of their mean miss on the clean face, for that precursor or else for others. Every site is taken to cover 0.2 nm², to match the calculated one, to ignore its neighbours and to trap each molecule that strikes it while it's empty. Desorption follows from that by detailed balance. “At once” marks a constant over kT/h, about 10¹³ s⁻¹, where this theory fails and no spread is given. A reaction's rate is how fast an unreacted site is converted for good, if that were its only reaction. A product can fall back until its by-product leaves, or until a further step uses it up, which is assumed to take a second. Only the time that a site spends unreacted is counted, so a rate can exceed that step's. A reaction with no barrier, whose product lies below the bound molecule, is taken straight from the gas, with no wait as that molecule, so its rate is an upper limit. A layer's group that leaves as a molecule counts as lost only once it's in the gas. An H atom that splits off an arriving molecule on a metal is assumed not to return. The rate includes the wait for a molecule, so it can't exceed the collisions, and methods that all reach that limit may still differ on the barrier. Tunnelling, other conformers and a weakly bound molecule's free gliding are left out, so the spread isn't the whole error. These are single steps on an ideal face, and not rates of growth.", "celsius": [150, 250, 350], "pressures_Pa": {"precursor": 10, "inhibitor": 100, "co-reactant": 100}}, "surfaces": {"W(110)": {"is": "bare W(110)", "work_function_eV": {"r²SCAN+rVV10": 4.99}}, "SiO₂": {"is": "amorphous SiO₂ with 4.1 OH per nm²", "note": "This is one patch of 1.5 nm² of one glass, whose sites differ from each other and from other patches'. It has strained small rings, and hollows about 5 Å deep.", "slab's_band_edges_from_the_vacuum_eV": {"r²SCAN+rVV10": {"highest_filled": -8.15, "lowest_empty": -1.93}, "HSE06-D3(BJ)": {"highest_filled": -9.09, "lowest_empty": -1.75}}}}, "precursor_on_the_clean_surfaces": {"W(110)": {"cell": "1.13 nm², 64 atoms before the gas, 3×3 k-points and 510 eV", "whole_molecule": {"held_by": "3 bonds between its Al and the face's W and 3 bonds between its C and the face's W", "shortest_distances_Å": {"its Al to the face's W": 2.69, "its C to the face's W": 2.55}, "bader_charge_of_the_bound_molecule_e": 0.02, "binding_energy_eV": {"r²SCAN+rVV10": -2.26, "rev-vdW-DF2": -1.84, "optB88-vdW": -1.7, "spread": "0.56 eV (25%)"}, "vibrations": "calculated", "desorption": {"log10_prefactor_per_second_at_250_C": 19.8, "log10_rate_constant_per_second": {"r²SCAN+rVV10": [-6.9, -1.7, 1.7], "rev-vdW-DF2": [-1.9, 2.3, 5.1], "optB88-vdW": [-0.3, 3.6, 6.2], "spread": [6.6, 5.3, 4.5]}}}, "fastest_reaction_by_r²SCAN+rVV10_at_250_C": {"equation": "AlMe₃ → AlMe₂* + Me*", "doubts": ["Some of these results are doubtful; see the notes after them."], "sort": "scission of its Al–Me bond", "bader_charge_of_the_gas's_atoms_at_its_end_e": -0.25, "reaction_energy_eV": {"r²SCAN+rVV10": -3.26, "rev-vdW-DF2": -2.78, "optB88-vdW": -2.52, "spread": "0.74 eV (23%)"}, "vibrations": "calculated", "notes_on_the_results": {"doubts": ["No barrier was found on the path to its product, so its rate is an upper limit.", "In its product's settled form a further bond (Al–C) is 41% longer than in the gas, and so has all but parted.", "Its reaction energy is that of a lower form of the product, to which no way was calculated."]}}, "other_reactions": [{"equation": "AlMe₃ → C₃H₈Al* + H*, by C–H scission", "doubts": ["Some of these results are doubtful; see the notes after them."], "r²SCAN+rVV10": {"reaction_energy_eV": -2.81}, "notes_on_the_results": {"doubts": ["Another proposed path, which might be lower, came to nothing in DFT."]}}]}, "SiO₂": {"cell": "1.45 nm², 101 atoms before the gas, 1×1 k-points and 540 eV", "whole_molecule": {"held_by": "1 bond between its Al and the face's O", "shortest_distances_Å": {"its Al to the face's O": 1.99}, "bader_charge_of_the_bound_molecule_e": 0.03, "binding_energy_eV": {"r²SCAN+rVV10": -1.15, "rev-vdW-DF2": -0.95, "optB88-vdW": -1.08, "HSE06-D3(BJ)": -1.1, "ωB97M-V": -1.09, "spread": "0.20 eV (17%)"}, "vibrations": "calculated", "desorption": {"log10_prefactor_per_second_at_250_C": 18.2, "log10_rate_constant_per_second": {"r²SCAN+rVV10": [5.7, 8.1, 9.7], "rev-vdW-DF2": [8.0, 10.0, 11.3], "optB88-vdW": [6.4, 8.7, 10.2], "HSE06-D3(BJ)": [6.2, 8.5, 10.0], "ωB97M-V": [6.4, 8.6, 10.2], "spread": [2.3, 1.9, 1.6]}}}, "fastest_reaction_by_r²SCAN+rVV10_at_250_C": {"equation": "O–H* + AlMe₃ → O–AlMe₂* + CH₄", "sort": "exchange of its Me with the face's O–H", "lengths_at_its_top_Å": {"O–H, parting": 1.19, "Al–C, parting": 2.09, "H–C, forming": 1.46, "Al–O, forming": 2.98}, "reaction_energy_with_the_by_product_in_the_gas_eV": {"r²SCAN+rVV10": -2.43, "rev-vdW-DF2": -2.33, "optB88-vdW": -2.48, "ωB97M-V": -2.39}, "the_same_with_the_product_settled_to_a_lower_form_which_the_rates_do_not_use_eV": {"r²SCAN+rVV10": -2.74, "rev-vdW-DF2": -2.54, "optB88-vdW": -2.68, "HSE06-D3(BJ)": -2.66, "ωB97M-V": -2.68, "spread": "0.20 eV (7%)"}, "desorption_barrier_of_the_by_product_eV": {"r²SCAN+rVV10": 0.21, "rev-vdW-DF2": 0.2, "optB88-vdW": 0.3, "HSE06-D3(BJ)": 0.24, "ωB97M-V": 0.22, "spread": "0.10 eV (48%)"}, "vibrations": "calculated", "log10_prefactor_per_second_at_250_C": 12.9}, "other_reactions": [{"equation": "AlMe₃ → AlC₂H₆* + CH₃*", "r²SCAN+rVV10": {"reaction_energy_eV": -2.67}}]}}, "inhibitor_on_the_clean_surfaces": {"W(110)": {"cell": "1.13 nm², 64 atoms before the gas, 3×3 k-points and 510 eV", "whole_molecule": {"held_by": "2 bonds between its N and the face's W", "shortest_distances_Å": {"its N to the face's W": 2.38}, "its_most_stretched_bond": "Si–N, by 5%", "bader_charge_of_the_bound_molecule_e": -0.11, "binding_energy_eV": {"r²SCAN+rVV10": -1.95, "rev-vdW-DF2": -1.6, "optB88-vdW": -1.61, "spread": "0.35 eV (18%)"}, "vibrations": "calculated", "desorption": {"log10_prefactor_per_second_at_250_C": 20.9, "log10_rate_constant_per_second": {"r²SCAN+rVV10": [-1.4, 2.9, 5.7], "rev-vdW-DF2": [2.7, 6.2, 8.5], "optB88-vdW": [2.5, 6.1, 8.4], "spread": [4.1, 3.3, 2.8]}}}, "fastest_reaction_by_r²SCAN+rVV10_at_250_C": {"equation": "SiMe₂(NMe₂)₂ → C₆H₁₇N₂Si* + H*, by C–H scission", "sort": "scission of one of its C–H bonds", "lengths_at_its_top_Å": {"C–H, parting": 1.41}, "bader_charge_of_the_gas's_atoms_at_its_end_e": -0.96, "vibrations": "calculated and estimated", "log10_prefactor_per_second_at_250_C": 12.4}, "other_reactions": [{"equation": "SiMe₂(NMe₂)₂ → SiMe₂(NMe₂)* + NMe₂*", "doubts": ["Some of these results are doubtful; see the notes after them."], "notes_on_the_results": {"doubts": ["On its path the molecule comes near its periodic image, so the values include that contact.", "Its reaction energy is that of a lower form of the product, to which no way was calculated."]}}]}, "SiO₂": {"cell": "1.45 nm², 101 atoms before the gas, 1×1 k-points and 540 eV", "whole_molecule": {"held_by": "2 hydrogen bonds between its N and the face's H", "shortest_distances_Å": {"its N to the face's H": 1.6}, "bader_charge_of_the_bound_molecule_e": 0.17, "binding_energy_eV": {"r²SCAN+rVV10": -1.3, "rev-vdW-DF2": -1.23, "optB88-vdW": -1.45, "HSE06-D3(BJ)": -1.28, "ωB97M-V": -1.21, "spread": "0.24 eV (18%)"}, "vibrations": "calculated", "desorption": {"log10_prefactor_per_second_at_250_C": 20.2, "log10_rate_constant_per_second": {"r²SCAN+rVV10": [5.7, 8.5, 10.3], "rev-vdW-DF2": [6.5, 9.1, 10.9], "optB88-vdW": [3.9, 7.0, 9.1], "HSE06-D3(BJ)": [5.9, 8.6, 10.4], "ωB97M-V": [6.7, 9.3, 11.0], "spread": [2.8, 2.3, 1.9]}}}, "fastest_reaction_by_r²SCAN+rVV10_at_250_C": {"equation": "O–H* + SiMe₂(NMe₂)₂ → O–SiMe₂(NMe₂)* + HNMe₂", "sort": "exchange of its NMe₂ with the face's O–H", "lengths_at_its_top_Å": {"O–H, parting": 1.95, "H–N, forming": 1.02, "Si–O, forming": 2.2}, "desorption_barrier_of_the_by_product_eV": {"r²SCAN+rVV10": 0.41, "rev-vdW-DF2": 0.37, "optB88-vdW": 0.54, "HSE06-D3(BJ)": 0.41, "ωB97M-V": 0.45, "spread": "0.17 eV (41%)"}, "vibrations": "calculated", "log10_prefactor_per_second_at_250_C": 11.3}}}, "inhibitor_layers": {"W(110)": {"form": "a layer of SiC₄H₁₂N and C₂H₆N from SiMe₂(NMe₂)₂, held by Si–W and N–W bonds (SiMe₂(NMe₂)₂ → SiC₄H₁₂N* + C₂H₆N*)", "molecules_in_the_cell": 2, "molecules_per_nm2": 1.3, "height_Å": 4.6, "bonds_to_the_face_of_its_largest_fragment": {"Si–W": {"for_each_molecule": 2.0, "mean_Å": 2.73}, "N–W": {"for_each_molecule": 1.0, "mean_Å": 2.28}}, "share_of_the_face_hidden_from_above": 0.83, "widest_opening_from_above_Å": 2.0, "widest_opening_with_one_missing_Å": 6.2, "energy_of_adding_the_first_eV": {"r²SCAN+rVV10": -3.34, "rev-vdW-DF2": -3.0, "optB88-vdW": -2.93, "spread": "0.41 eV (12%)"}, "loss_by_heat": {"equation": "C₄H₁₂NSi* → CH₃* + C₃H₉NSi*", "doubts": ["Only the scission of one of each molecule's Si–C bonds was searched. Its other bonds may part far sooner.", "Some of these results are doubtful; see the notes after them."], "reaction_energy_eV": {"r²SCAN+rVV10": 0.48, "rev-vdW-DF2": 0.46, "optB88-vdW": 0.49, "spread": "0.03 eV (6%)"}, "vibrations": "calculated and estimated", "log10_rate_of_crossing_its_top_per_molecule_per_second": {"r²SCAN+rVV10": [4.2, 5.9, 7.0], "rev-vdW-DF2": [4.4, 6.0, 7.1], "optB88-vdW": [4.0, 5.7, 6.9], "spread": [0.4, 0.3, 0.2]}, "notes_on_the_results": {"doubts": ["By r²SCAN+rVV10 at 250 °C its product mostly falls back, so its rate of crossing is an upper limit on its decomposing by this path.", "In C₄H₁₂NSi* → CH₃* + C₃H₉NSi* nothing was followed to the gas. Its products lie where the path ended, which may be far above their lowest places. So the molecule may decompose nearly as fast as it crosses that top."]}}, "loss_by_H₂O": {"equation": "C₄H₁₂NSi* + H₂O → C₄H₁₃NOSi + H*", "doubts": ["Some of these results are doubtful; see the notes after them."], "reaction_energy_with_the_by_product_in_the_gas_eV": {"r²SCAN+rVV10": 0.48, "rev-vdW-DF2": 0.45, "optB88-vdW": 0.45, "spread": "0.03 eV (6%)"}, "vibrations": "calculated", "log10_rate_per_molecule_per_second": {"r²SCAN+rVV10": [-5.7, -0.9, 2.3], "rev-vdW-DF2": [-2.1, 1.9, 2.4], "optB88-vdW": [-2.4, 1.7, 2.1], "spread": [3.6, 2.8, 0.3]}, "notes_on_the_results": {"doubts": ["Its path passes through a minimum at -1.71 eV in r²SCAN+rVV10, and its rate includes the wait there, with another state's vibrations standing in for that minimum's.", "The layer is crowded, in that its weakest molecule gains 0.4 eV less than a lone one in r²SCAN+rVV10. Any one molecule's loss can relieve that, so a fast loss may only thin the layer."]}}}, "SiO₂": {"form": "a layer of SiC₄H₁₂N from SiMe₂(NMe₂)₂, held by Si–O bonds, in place of some of the face's H (SiMe₂(NMe₂)₂ + H* → SiC₄H₁₂N* + C₂H₇N)", "molecules_in_the_cell": 3, "molecules_per_nm2": 2.1, "height_Å": 3.8, "bonds_to_the_face": {"Si–O": {"for_each_molecule": 1.0, "mean_Å": 1.68}}, "share_of_the_face_hidden_from_above": 0.74, "widest_opening_from_above_Å": 4.0, "widest_opening_with_one_missing_Å": 6.1, "face's_protons_left_in_the_cell": {"O–H": 3}, "energy_of_adding_the_first_eV": {"r²SCAN+rVV10": -1.47, "rev-vdW-DF2": -1.4, "optB88-vdW": -1.56, "HSE06-D3(BJ)": -1.49, "ωB97M-V": -1.41, "spread": "0.16 eV (11%)"}, "loss_by_heat": {"equation": "C₄H₁₂NOSi* + H* → C₄H₁₃NOSi", "doubts": ["Some of these results are doubtful; see the notes after them."], "reaction_energy_with_the_by_product_in_the_gas_eV": {"r²SCAN+rVV10": 2.52, "rev-vdW-DF2": 2.26, "optB88-vdW": 2.59, "HSE06-D3(BJ)": 2.54, "ωB97M-V": 2.56, "spread": "0.33 eV (13%)"}, "vibrations": "calculated", "log10_rate_per_molecule_per_second": {"r²SCAN+rVV10": [-11.2, -6.6, -3.4], "rev-vdW-DF2": [-9.2, -4.9, -2.0], "optB88-vdW": [-10.5, -5.7, -2.6], "HSE06-D3(BJ)": [-10.9, -6.3, -3.2], "ωB97M-V": [-10.9, -6.3, -3.2], "spread": [2.0, 1.7, 1.4]}, "notes_on_the_results": {"doubts": ["Another proposed path, which might be lower, came to nothing in DFT.", "A path with a saddle 0.22 eV lower was passed over, for its poorer product or its other stages.", "The layer is crowded, in that its weakest molecule gains 0.5 eV less than a lone one in r²SCAN+rVV10. Any one molecule's loss can relieve that, so a fast loss may only thin the layer."]}}, "loss_by_H₂O": {"equation": "C₄H₁₂NSi* + H₂O → C₄H₁₃NOSi + H*", "doubts": ["Some of these results are doubtful; see the notes after them."], "reaction_energy_with_the_by_product_in_the_gas_eV": {"r²SCAN+rVV10": 0.35, "rev-vdW-DF2": 0.25, "optB88-vdW": 0.52, "HSE06-D3(BJ)": 0.47, "ωB97M-V": 0.52, "spread": "0.27 eV (77%)"}, "vibrations": "calculated", "log10_rate_per_molecule_per_second": {"r²SCAN+rVV10": [-10.5, -8.3, -6.8], "rev-vdW-DF2": [-10.3, -8.2, -6.7], "optB88-vdW": [-10.3, -8.2, -6.7], "HSE06-D3(BJ)": [-11.8, -9.4, -7.7], "ωB97M-V": [-11.7, -9.3, -7.7], "spread": [1.5, 1.2, 1.0]}, "notes_on_the_results": {"doubts": ["The layer is crowded, in that its weakest molecule gains 0.5 eV less than a lone one in r²SCAN+rVV10. Any one molecule's loss can relieve that, so a fast loss may only thin the layer."]}}}}, "precursor_on_a_full_layer": {"W(110)": {"note": "These take the layer as given, though r²SCAN+rVV10 doesn't show it to stay at 150 or 250 or 350 °C.", "whole_molecule": {"held_by": "no bond or hydrogen bond, going by distances", "shortest_distances_Å": {"its Al to an inhibitor's C": 2.62}, "height_of_its_Al_above_the_undisturbed_layer's_highest_heavy_atom_Å": 2.1, "bader_charge_of_the_bound_molecule_e": -0.02, "binding_energy_eV": {"r²SCAN+rVV10": -0.56, "rev-vdW-DF2": -0.45, "optB88-vdW": -0.59, "spread": "0.14 eV (25%)"}, "vibrations": "estimated", "desorption": {"log10_prefactor_per_second_at_250_C": 15.9, "log10_rate_constant_per_second": {"r²SCAN+rVV10": [10.5, 11.6, 12.3], "rev-vdW-DF2": [11.8, 12.6, "at once"], "optB88-vdW": [10.2, 11.3, 12.1], "spread": [1.6, 1.3, null]}}}}, "SiO₂": {"cell": "1.45 nm², with 152 atoms in the slab and its layer, 1×1 k-points and a cutoff of 540 eV", "not_searched": ["The clean face's reaction AlMe₃ → AlC₂H₆* + CH₃* wasn't searched here."], "whole_molecule": {"held_by": "bonding of its Al to an inhibitor's N", "shortest_distances_Å": {"its Al to an inhibitor's N": 2.09}, "height_of_its_Al_above_the_undisturbed_layer's_highest_heavy_atom_Å": 1.8, "bader_charge_of_the_bound_molecule_e": 0.0, "binding_energy_eV": {"r²SCAN+rVV10": -1.29, "rev-vdW-DF2": -1.12, "optB88-vdW": -1.26, "HSE06-D3(BJ)": -1.21, "ωB97M-V": -1.3, "spread": "0.18 eV (14%)"}, "vibrations": "estimated", "desorption": {"log10_prefactor_per_second_at_250_C": 17.8, "log10_rate_constant_per_second": {"r²SCAN+rVV10": [3.9, 6.6, 8.3], "rev-vdW-DF2": [5.9, 8.2, 9.7], "optB88-vdW": [4.2, 6.8, 8.6], "HSE06-D3(BJ)": [4.8, 7.3, 9.0], "ωB97M-V": [3.8, 6.5, 8.3], "spread": [2.1, 1.7, 1.4]}}}, "fastest_reaction_by_r²SCAN+rVV10_at_250_C": {"equation": "O–H* + AlMe₃ → O–AlMe₂* + CH₄", "sort": "exchange of its Me with the face's O–H", "lengths_at_its_top_Å": {"O–H, parting": 1.12, "Al–C, parting": 2.07, "H–C, forming": 1.58, "Al–O, forming": 1.96}, "reaction_energy_with_the_by_product_in_the_gas_eV": {"r²SCAN+rVV10": -1.73, "rev-vdW-DF2": -1.55, "optB88-vdW": -1.79, "HSE06-D3(BJ)": -1.67, "ωB97M-V": -1.82, "spread": "0.27 eV (16%)"}, "desorption_barrier_of_the_by_product_eV": "The products lie under 0.1 eV higher apart than where the path ended, which may be a strained state.", "vibrations": "calculated and estimated", "log10_prefactor_per_second_at_250_C": 12.0}, "other_reactions": [{"equation": "O–[C₄H₁₂NSi]* + AlMe₃ → O–AlMe₂* + [C₄H₁₂NSi]Me, where the inhibitor's group is in square brackets", "doubts": ["Some of these results are doubtful; see the notes after them."], "r²SCAN+rVV10": {"reaction_energy_with_the_by_product_in_the_gas_eV": -1.07}, "notes_on_the_results": {"doubts": ["Other bonds changed too, or an inhibitor was pushed up, and the energies include that."]}}]}}, "precursor_on_a_layer_with_one_molecule_missing": {"W(110)": {"note": "These take the layer as given, though r²SCAN+rVV10 doesn't show it to stay at 150 or 250 or 350 °C.", "not_searched": ["No further reaction was searched, since in the learned potential the precursor reacts freely with the face itself."], "whole_molecule": {"held_by": "bonding of its Al to the face's W and bonding of its C to the face's W", "shortest_distances_Å": {"its Al to the face's W": 2.74}, "height_of_its_Al_above_the_undisturbed_layer's_highest_heavy_atom_Å": -1.3, "bader_charge_of_the_bound_molecule_e": 0.03, "binding_energy_eV": {"r²SCAN+rVV10": -2.19, "rev-vdW-DF2": -1.89, "optB88-vdW": -1.88, "spread": "0.31 eV (14%)"}, "vibrations": "estimated", "desorption": {"log10_prefactor_per_second_at_250_C": 19.1, "log10_rate_constant_per_second": {"r²SCAN+rVV10": [-6.2, -1.3, 1.9], "rev-vdW-DF2": [-2.6, 1.6, 4.4], "optB88-vdW": [-2.4, 1.7, 4.5], "spread": [3.8, 3.0, 2.6]}}}, "fastest_reaction_by_r²SCAN+rVV10_at_250_C": {"equation": "AlMe₃ → its products* (Al–C parted)", "doubts": ["Some of these results are doubtful; see the notes after them."], "sort": "the reaction of a pose as DFT relaxed it", "reaction_energy_eV": {"r²SCAN+rVV10": -2.45, "rev-vdW-DF2": -2.12, "optB88-vdW": -2.05, "spread": "0.40 eV (16%)"}, "vibrations": "estimated", "notes_on_the_results": {"doubts": ["No barrier was found on the path to its product, so its rate is an upper limit.", "That nothing hinders its way from the gas is the learned potential's finding alone."]}}}, "SiO₂": {"cell": "1.45 nm², with 135 atoms in the slab and its layer, 1×1 k-points and a cutoff of 540 eV", "not_searched": ["The clean face's reaction AlMe₃ → AlC₂H₆* + CH₃* wasn't searched here."], "whole_molecule": {"held_by": "bonding of its Al to an inhibitor's N", "shortest_distances_Å": {"its Al to an inhibitor's N": 2.08}, "height_of_its_Al_above_the_undisturbed_layer's_highest_heavy_atom_Å": 0.8, "bader_charge_of_the_bound_molecule_e": 0.01, "binding_energy_eV": {"r²SCAN+rVV10": -1.19, "rev-vdW-DF2": -1.01, "optB88-vdW": -1.17, "HSE06-D3(BJ)": -1.16, "ωB97M-V": -1.17, "spread": "0.18 eV (15%)"}, "vibrations": "estimated", "desorption": {"log10_prefactor_per_second_at_250_C": 17.9, "log10_rate_constant_per_second": {"r²SCAN+rVV10": [5.2, 7.6, 9.3], "rev-vdW-DF2": [7.3, 9.3, 10.7], "optB88-vdW": [5.4, 7.8, 9.4], "HSE06-D3(BJ)": [5.5, 7.9, 9.5], "ωB97M-V": [5.3, 7.8, 9.4], "spread": [2.1, 1.7, 1.4]}}}, "fastest_reaction_by_r²SCAN+rVV10_at_250_C": {"equation": "O–H* + AlMe₃ → O–AlMe₂* + CH₄", "sort": "exchange of its Me with the face's O–H", "lengths_at_its_top_Å": {"O–H, parting": 1.13, "Al–C, parting": 2.09, "H–C, forming": 1.57, "Al–O, forming": 1.95}, "reaction_energy_with_the_by_product_in_the_gas_eV": {"r²SCAN+rVV10": -1.87, "rev-vdW-DF2": -1.8, "optB88-vdW": -2.02, "HSE06-D3(BJ)": -1.91, "ωB97M-V": -1.91, "spread": "0.22 eV (12%)"}, "desorption_barrier_of_the_by_product_eV": {"r²SCAN+rVV10": 0.19, "rev-vdW-DF2": 0.15, "optB88-vdW": 0.22, "HSE06-D3(BJ)": 0.18, "ωB97M-V": 0.2, "spread": "0.07 eV (37%)"}, "vibrations": "calculated and estimated", "log10_prefactor_per_second_at_250_C": 13.3, "notes_on_the_results": {"doubts": ["The search met a form of the layer that lies 0.30 eV below the one that it was given, and its energies count from that."]}}, "other_reactions": [{"equation": "O–[C₄H₁₂NSi]* + AlMe₃ → O–AlMe₂* + [C₄H₁₂NSi]Me, where the inhibitor's group is in square brackets", "r²SCAN+rVV10": {"reaction_energy_with_the_by_product_in_the_gas_eV": 0.17}, "notes_on_the_results": {"doubts": ["The search met a form of the layer that lies 0.30 eV below the one that it was given, and its energies count from that."]}}], "notes_on_the_results": {"doubts": ["The search met a form of the layer that lies 0.30 eV below the one that it was given, and its energies count from that."]}}}, "comparison": {"about": "These are calculated steps on ideal slabs, and no forecast of whether or where a film grows, even where the methods agree. A rule that we built on such steps called 22 of 50 published cases of selective deposition rightly (44%), where always saying “no selectivity” gets 25. What follows comes from the same states as the rates above. The precursor's uptake is how often an empty site gains it for at least a second. Where the bound molecule stays that long, every collision is assumed to count, less any that a calculated saddle before that state turns back. Otherwise it's the collisions times the chance of its likeliest reaction that leaves its central atom there. It has a range where a product can fall back or carry that atom off, or where the whole molecule, if it ignored its neighbours, would fill most sites but leaves within a second, as the further step that uses that state up takes a second or no time. Where r²SCAN+rVV10 has a by-product leave within that second, its calculated exit is the further step, and gives no range. By our own criterion the inhibitor stays where a lone molecule takes the layer's form within 100 s at 100 Pa, and then can't return to the gas within a second. A form that loses an H to a metal, or an acidic one to a bare metallic nitride's N or a metal's adsorbed O (whose hop to the metal is assumed), stays instead unless it's over 0.2 eV uphill in free energy, with that H adsorbed or gone as H₂ at 0.1 Pa, and always where we lack the H's energy. The layer is then taken to be complete, unless heat removes one of its molecules, or takes one over the top of a scission on a metal (other than a β hydrogen's), within a second, which may only thin it, and the precursor then has no rate. Nor has it where a form that wouldn't last crosses such a top, or loses one of two fragments other than H, sooner than it returns to the gas. Otherwise, where no form stays the surface is taken to be clean, though a few molecules may still break there, and where only another form does, whose layer wasn't calculated, the precursor has no rate. A layer is full by our own cut-off on what a further molecule gains, and a missing molecule's site is as it was before the inhibitor came. Further bonds, cross-links and reactions of a molecule's leftover ligands are left out, and only a few sorts of loss were searched. A form that has given off a by-product is assumed not to return, though on a hydroxylated oxide it might, by taking a neighbouring OH's proton.", "the_inhibitor's_fate": {"W(110)": {"note": "These leave out a possible way of decomposing, which wasn't searched.", "r²SCAN+rVV10": ["thins or decomposes", "thins or decomposes", "thins or decomposes"], "rev-vdW-DF2": ["thins or decomposes", "thins or decomposes", "thins or decomposes"], "optB88-vdW": ["thins or decomposes", "thins or decomposes", "thins or decomposes"]}, "SiO₂": {"r²SCAN+rVV10": ["stays", "stays", "stays"], "rev-vdW-DF2": ["stays", "stays", "stays"], "optB88-vdW": ["stays", "stays", "stays"], "HSE06-D3(BJ)": ["stays", "stays", "stays"], "ωB97M-V": ["stays", "stays", "stays"]}}, "log10_of_the_precursor's_uptake_on_W(110)_over_that_on_SiO₂": {"without the inhibitor": {"r²SCAN+rVV10": [0.0, 0.0, 0.0], "rev-vdW-DF2": [0.0, 0.0, 0.0], "optB88-vdW": [0.0, 0.0, 0.0], "spread": [0.0, 0.0, 0.0]}}, "at_250_C": {"the inhibitor": "By r²SCAN+rVV10, on W(110) the inhibitor thins or decomposes, and on SiO₂ it stays. On W(110) heat breaks up a better-held molecule of the layer in very roughly 10^-6 s (C₄H₁₂NSi* → CH₃* + C₃H₉NSi*, +0.5 eV), though its fragments may rejoin. What that leaves can differ from the calculated gap. On W(110) H₂O removes a better-held molecule of the layer in about 10^1 s (C₄H₁₂NSi* + H₂O → C₄H₁₃NOSi + H*, +0.5 eV), which may only thin it, as it's crowded. What that leaves can differ from the calculated gap. On SiO₂ one more molecule would still lower the free energy, by up to 0.5 eV, so a real layer may be denser, and may block better. On SiO₂ each of its molecules keeps a reactive group on its Si, whose further reactions are left out.", "without the inhibitor": "By r²SCAN+rVV10, on W(110) the precursor binds by 2.3 eV and stays, and is assumed to be taken up at every collision, which is an upper limit, as any barrier on its way in is left out. On SiO₂ the precursor is taken up by reacting (O–H* + AlMe₃ → O–AlMe₂* + CH₄), at about 10^4 s⁻¹. Its calculated uptake is within tenfold on the two by all 3 methods. It's over 1 s⁻¹ on both by all 3 methods."}}, "run_times": {"about": "Measured hours of all the calculations that this pair draws on, most of which other records share. A card is a GPU.", "programs": ["dft", "dft", "PET-MAD-S 1.6.0", "simple-dftd3 1.7"], "r²SCAN+rVV10": {"core_hours": 1276.58}, "rev-vdW-DF2": {"core_hours": 167.45}, "optB88-vdW": {"core_hours": 154.46}, "HSE06-D3(BJ)": {"core_hours": 29.47, "card_hours": 0.16}, "ωB97M-V": {"core_hours": 69.81, "card_hours": 0.21}, "searches, and other runs": {"core_hours": 633.39, "card_hours": 0.21}}}